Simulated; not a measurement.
{"formula": "VNi2Pt2", "space_group": "C2/c", "property": "Bader charges", "method": {"name": "r²SCAN, with Bader's analysis of the density", "program": "our DFT code", "known_error": "In our tests on over 100 crystals, our DFT code's and VASP's mean charges of an element differed by 0.01 e in the median, and by about 0.3 e at most, in perchlorates, where our DFT code's match a calculation with all the electrons."}, "notes": ["A Bader charge is not an oxidation state: in a salt it's usually smaller, and in an alloy it also counts how the atoms share the space.", "Our own script averages the atoms' charges, and gives any maximum of the density on a bond between two like atoms of a non-metal or metalloid to those atoms.", "Electrons between the atoms, as in an electride, count as an atom's unless the density has a maximum there.", "The values leave out spin–orbit coupling."], "caution": "The crystal's structure or ground state is in some doubt; see the notes after the results.", "values": {"mean_charges_e": {"V": 1.33, "Ni": 0.05, "Pt": -0.72}, "mean_basin_volumes_Å3": {"V": 8.9, "Ni": 10.7, "Pt": 17.0}}, "structure": {"cell": {"a": 9.014, "b": 4.559, "c": 6.712, "beta": 111.12}, "sites": [["V", "4e", 0, 0.1835, 0.25], ["Ni", "8f", 0.0944, 0.3464, 0.9443], ["Pt", "8f", 0.1884, 0.1577, 0.6462]], "relaxed_in": "r²SCAN", "starting_structure": "a calculated one from the Alexandria database"}, "ground_state": {"method": "r²SCAN", "program": "our DFT code", "energy_above_hull_meV_per_atom": 77, "magnetic_order": "ferrimagnetic", "kind_of_order_is_decided_in_this_method": false}, "notes_on_the_results": {"notes": ["The remaining notes are on the crystal's structure and ground state.", "The magnetic order is undecided, since the lowest states are too close to rank with confidence. DFT often gives a metal weak moments that the real one lacks, so this one's may not be real.", "The moments vanish in a run with spin–orbit coupling, so the magnetic order that is given may exist only without it."]}, "run_times": {"this_property": ["Our DFT code, r²SCAN single point with Bader charges (10 atoms, 726 k-points, spin-polarised): 2.0 min on 32 vCPUs (Intel Xeon)."]}}